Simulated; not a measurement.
{"formula": "C5H11KO8S", "space_group": "P2_1", "property": "electronic permittivity and Born charges", "method": {"name": "HSE06 perturbation theory, with the ions held, on the structure from r²SCAN+rVV10", "program": "dft", "known_error": "In our tests of HSE06 on 19 crystals without moments, the electronic permittivity was typically 2% from the measured one, and at worst 35% too low, but no tested crystal was molecular or hydrogen-bonded."}, "notes": ["The indices and the reflectance, at normal incidence, hold well below the gap and above the vibrations, and the polarisability is by Clausius and Mossotti's relation. A single permittivity is a mean over directions, and the single index and the reflectance follow from the mean electronic permittivity. The principal indices are listed lowest first, and the birefringence is their spread.", "Tensors have x along a and y in the plane of a and b, and a Born tensor is that of the atom at its site's listed position, with a row for each direction of the field. An element's sites are numbered in the structure's order.", "The structure's stability wasn't tested in HSE06.", "The remaining notes are on the crystal's structure and ground state.", "The gap in r²SCAN+rVV10 is typically 20 to 30% too narrow, by our tests."], "structure": {"cell": {"a": 5.302, "b": 8.932, "c": 9.626, "beta": 103.32}, "sites": [["K", "2a", -0.0019, 0.0003, 0.4351], ["H", "2a", 0.0635, 0.2718, 0.076], ["H", "2a", 0.0378, 0.5468, 0.9057], ["H", "2a", 0.107, 0.2365, 0.7534], ["H", "2a", 0.1267, 0.9679, 0.8098], ["H", "2a", 0.1631, 0.2723, 0.3131], ["H", "2a", 0.2111, 0.6175, 0.1597], ["H", "2a", 0.4133, 0.0225, 0.1283], ["H", "2a", 0.4477, 0.9327, 0.6758], ["H", "2a", 0.4255, 0.4021, 0.1401], ["H", "2a", 0.4558, 0.6852, 0.6397], ["H", "2a", 0.5116, 0.7899, 0.063], ["C", "2a", 0.1387, 0.7588, 0.9168], ["C", "2a", 0.173, 0.8515, 0.7889], ["C", "2a", 0.2194, 0.7385, 0.1799], ["C", "2a", 0.308, 0.817, 0.0581], ["C", "2a", 0.4451, 0.8562, 0.7641], ["O", "2a", 0.0007, 0.7991, 0.6618], ["O", "2a", 0.0193, 0.2992, 0.8117], ["O", "2a", 0.1903, 0.6052, 0.8985], ["O", "2a", 0.2698, 0.9742, 0.0622], ["O", "2a", 0.305, 0.6893, 0.451], ["O", "2a", 0.3166, 0.1796, 0.6529], ["O", "2a", 0.4522, 0.2145, 0.264], ["O", "2a", 0.4829, 0.9198, 0.378], ["S", "2a", 0.4429, 0.7594, 0.3524]], "relaxed_in": "r²SCAN+rVV10", "starting_structure": "a measured one from the Crystallography Open Database"}, "values": {"electronic_permittivity": 2.46, "refractive_index": 1.57, "principal_refractive_indices": [1.552, 1.571, 1.579], "birefringence": 0.026, "reflectance_below_the_gap": 0.049, "electronic_polarisability_Å3_per_formula_unit": 17.3, "electronic_permittivity_tensor": [[2.47, 0, -0.01], [0, 2.41, 0], [-0.01, 0, 2.49]], "born_charges_e": [{"site": "K", "mean": 1.26, "tensor": [[1.25, -0.06, 0], [-0.04, 1.27, 0.02], [-0.03, 0.02, 1.25]]}, {"site": "H1", "mean": -0.02, "tensor": [[-0.11, 0.01, 0.05], [-0.07, -0.03, 0], [0.01, -0.02, 0.08]]}, {"site": "H2", "mean": 0.57, "tensor": [[0.72, 0.33, -0.01], [0.5, 0.64, -0.01], [0.01, 0.04, 0.35]]}, {"site": "H3", "mean": 0.67, "tensor": [[1.14, -0.38, -0.45], [-0.14, 0.35, -0.01], [-0.26, 0.07, 0.52]]}, {"site": "H4", "mean": -0.04, "tensor": [[-0.01, 0.02, -0.04], [0.07, -0.16, -0.02], [0.01, -0.07, 0.04]]}, {"site": "H5", "mean": 0.58, "tensor": [[1.06, -0.21, -0.11], [-0.12, 0.37, 0.05], [0.02, 0.05, 0.33]]}, {"site": "H6", "mean": -0.01, "tensor": [[0.01, 0.06, -0.04], [-0.03, -0.09, -0.04], [-0.04, 0, 0.05]]}, {"site": "H7", "mean": 0.54, "tensor": [[0.51, 0.17, -0.02], [0.25, 0.63, 0.17], [-0.02, 0.12, 0.47]]}, {"site": "H8", "mean": 0.01, "tensor": [[-0.01, 0.05, 0.07], [-0.02, 0.07, 0.12], [0.08, 0.02, -0.03]]}, {"site": "H9", "mean": 0.02, "tensor": [[0.03, -0.02, -0.1], [0.02, 0.06, 0.11], [-0.09, 0.06, -0.03]]}, {"site": "H10", "mean": 0.63, "tensor": [[0.32, 0.04, -0.04], [0.03, 0.42, 0.06], [0.08, 0.07, 1.13]]}, {"site": "H11", "mean": 0.01, "tensor": [[-0.01, 0.03, 0.03], [0.06, -0.03, 0], [0.03, -0.02, 0.08]]}, {"site": "C1", "mean": 0.52, "tensor": [[0.24, 0.02, -0.12], [-0.09, 1.0, 0.03], [0.12, 0.27, 0.32]]}, {"site": "C2", "mean": 0.55, "tensor": [[0.52, 0.15, 0.33], [0.18, 0.34, 0.23], [0.3, 0.03, 0.79]]}, {"site": "C3", "mean": 0.41, "tensor": [[0.92, -0.24, 0.08], [-0.23, 0.11, 0.09], [0.16, -0.06, 0.2]]}, {"site": "C4", "mean": 0.5, "tensor": [[0.22, -0.05, -0.07], [0.03, 1.03, -0.01], [-0.28, -0.1, 0.25]]}, {"site": "C5", "mean": 0.51, "tensor": [[0.5, -0.43, -0.12], [-0.29, 0.76, 0.23], [-0.22, 0.23, 0.28]]}, {"site": "O1", "mean": -1.09, "tensor": [[-1.26, -0.26, -0.23], [-0.2, -0.78, -0.1], [-0.29, -0.09, -1.23]]}, {"site": "O2", "mean": -1.08, "tensor": [[-1.79, 0.02, 0.24], [-0.12, -0.6, 0.05], [0.06, -0.06, -0.85]]}, {"site": "O3", "mean": -1.01, "tensor": [[-0.75, -0.17, 0.01], [-0.16, -1.49, -0.08], [0.01, -0.07, -0.79]]}, {"site": "O4", "mean": -0.99, "tensor": [[-0.78, 0.01, 0.11], [0.05, -1.46, -0.23], [0.05, -0.01, -0.74]]}, {"site": "O5", "mean": -1.47, "tensor": [[-1.32, -0.25, 0.38], [-0.28, -1.07, 0.34], [0.57, 0.42, -2.03]]}, {"site": "O6", "mean": -1.5, "tensor": [[-2.25, -0.51, 0.07], [-0.45, -1.24, -0.05], [0.07, -0.01, -1.02]]}, {"site": "O7", "mean": -1.13, "tensor": [[-1.2, -0.22, 0.26], [-0.1, -1.19, 0.14], [0.08, 0.21, -1.01]]}, {"site": "O8", "mean": -1.31, "tensor": [[-1.01, -0.15, -0.07], [-0.13, -1.85, -0.21], [-0.03, -0.34, -1.08]]}, {"site": "S", "mean": 2.88, "tensor": [[3.06, -0.23, -0.21], [-0.16, 2.94, -0.11], [-0.39, -0.03, 2.65]]}]}, "ground_state": {"method": "r²SCAN+rVV10", "program": "dft", "energy_above_hull_meV_per_atom": 177, "magnetic_order": "none"}, "run_times": {"this_property": ["HSE06 single point (52 atoms, 6 k-points): 27 s on 16 vCPUs (Intel Xeon).", "HSE06 DFPT permittivity and Born charges with their ground state (52 atoms, 6 k-points, further k-points of its own for the field's response): 3.1 min on 16 vCPUs (Intel Xeon).", "Together these used 57 vCPU-minutes."]}}